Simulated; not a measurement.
{"formula": "TiCo", "space_group": "Pm-3m", "property": "the elastic constants, and the bulk, shear and Young's moduli", "method": {"name": "small strains, starting from the crystal as relaxed in revTPSS", "program": "VASP 6.6.1", "run_in": "revTPSS", "as_run": ["VASP strained the relaxed crystal, in revTPSS."], "in_general": "The cell is strained slightly along each independent direction, its atoms are relaxed, and the elastic constants are read from the stresses, in the ground state's own method and magnetic order. The moduli are Hill's means for a dense polycrystal at 0 K. They say how a perfect crystal gives at first, and nothing of when it yields or breaks. Our DFT code, VASP or ABINIT gives the forces and stresses, and our own scripts fit the constants to them. Outside our DFT code they also relax the atoms, and they correct VASP's stress for its cutoff."}, "notes": ["VASP strained the relaxed crystal, in revTPSS."], "caution": "Some of these results are doubtful; see the notes after them.", "structure": {"cell": {"a": 2.955}, "sites": [["Ti", "1a", 0, 0, 0], ["Co", "1b", 0.5, 0.5, 0.5]], "relaxed_in": "revTPSS", "starting_structure": "a calculated one from the Materials Project"}, "values": {"bulk_modulus_in_GPa": null, "shear_modulus_in_GPa": null, "Young's_modulus_in_GPa": null}, "notes_on_the_results": {"notes": ["Stiffness: no reliable result. A strained cell lies 2.8 meV per atom lower than it would if its stress were linear in the strain, so the stresses give no reliable elastic constants. That can happen where a strain lets an open shell's orbitals or spins settle into another state, or where the crystal is near an instability.", "A linear fit to the stresses all the same gives, in GPa, C₁₁ = 288, C₁₂ = 131, C₄₄ = 82.3 (atoms relaxed under strains of about 2%). Hill's mean of those gives a bulk modulus of 183 GPa and a shear modulus of 80.6 GPa. These numbers may be far off, and don't count as results."]}, "run_times": {"this_calculation": ["The learned potential PET-OMat, finite-difference Hessian to precondition DFT's relaxation, 3 runs (2 atoms): 1 s each on 4 vCPUs (AMD EPYC), summing to 3 s.", "VASP, revTPSS relaxation in a fixed cell for the elastic constants, 2 runs (2 atoms, 28×28×28 k-mesh, spin-polarised, 1 step): 13 min to 3.4 h each on 32 vCPUs (AMD EPYC).", "VASP, revTPSS relaxation in a fixed cell for the elastic constants (2 atoms, 28×28×28 k-mesh, spin-polarised, 1 step): 60 min on 16 vCPUs (AMD EPYC).", "Together these used 131 vCPU-hours."]}}